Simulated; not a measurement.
{"formula": "Y2Ni2In", "space_group": "Cmmm", "property": "Raman spectrum", "method": {"name": "harmonic modes at Γ, from force constants by perturbation theory in r²SCAN", "program": "The DFT code, with our own scripts for the modes and their symmetries", "known_error": "In our tests on 8 metals, half of 23 measured Raman lines were met within 2.1%, but three were 13 to 15% off."}, "notes": ["The lines' areas aren't calculated.", "The k-points can move a metal's low modes far: in our tests a denser mesh raised one by half in one metal, and made a large imaginary one real in another."], "caution": "Some of these results are doubtful; see the notes after them.", "values": {"lines_allowed_by_symmetry": 6, "strongest_line_cm-1": null, "strongest_line_percent_of_area": null, "strongest_line_efficiency_1e-9_per_cm_per_sr": null, "total_efficiency_1e-9_per_cm_per_sr": null, "lines": [{"frequency_cm-1": 106, "symmetry": "B3g", "kinetic_energy_and_motion": "Y 81%, Ni 19%"}, {"frequency_cm-1": 110, "symmetry": "B1g", "kinetic_energy_and_motion": "Y 93%"}, {"frequency_cm-1": 156, "symmetry": "Ag", "kinetic_energy_and_motion": "Y 83%, Ni 17%"}, {"frequency_cm-1": 166, "symmetry": "B3g", "kinetic_energy_and_motion": "Ni 81%, Y 19%"}, {"frequency_cm-1": 183, "symmetry": "Ag", "kinetic_energy_and_motion": "Ni 83%, Y 17%"}, {"frequency_cm-1": 218, "symmetry": "B1g", "kinetic_energy_and_motion": "Ni 93%"}], "optical_modes_by_where_symmetry_allows_them": {"Raman": "2Ag + 2B1g + 2B3g", "infrared": "2B1u + 2B2u + 2B3u"}}, "structure": {"cell": {"a": 3.856, "b": 14.214, "c": 3.71}, "sites": [["Y", "4i", 0, 0.1372, 0], ["Ni", "4j", 0, 0.2995, 0.5], ["In", "2c", 0.5, 0, 0.5]], "relaxed_in": "r²SCAN", "starting_structure": "a calculated one from the Materials Project"}, "ground_state": {"method": "r²SCAN", "program": "dft", "energy_above_hull_meV_per_atom": 0, "magnetic_order": "none"}, "notes_on_the_results": {"notes": ["In r²SCAN the crystal has no gap, so any laser would be in resonance.", "A separate calculation of its harmonic spectrum, by frozen waves, found no imaginary mode at its own wavevectors."]}, "run_times": {"this_property": ["r²SCAN DFPT Γ-point phonons with their ground state (5 atoms, 972 k-points): 5.0 min on 16 vCPUs (AMD EPYC)."]}}